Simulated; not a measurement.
{"material": "amorphous SiO₂/largely crystalline HfO₂ with an oxide layer of 75% Sr and 25% Mo", "family": "dipole layers between amorphous silica and largely crystalline hafnia", "design": {"dopant": "Sr", "codopant": "Mo", "share": 25}, "added_cations_1e14_per_cm2": {"Mo": 1.81, "Sr": 5.44}, "method": "Learned potentials made this structure. NEP89 quenched the two films, and PET-MAD relaxed them, and then, with every mass set to 25 u, melted the middle of the stack at 5000 K, held it at 3200 K for 4.5 ps, cooled it to 1400 K in 9 ps and then to 100 K, and relaxed it. r²SCAN at 500 eV (PAW, Γ point, dipole correction) then relaxed it for up to 12 steps, towards 0.12 eV/Å. Atoms tagged 0 stayed where the potentials put them, and those tagged 2 moved as one body. The undoped stacks' and crystalline oxides' values were calculated beforehand in the DFT code, with the same PAW files. A threshold shift is the vacuum step of a blank, which is the same stack with a layer of HfO₂, less this stack's.", "check_against_measurements": "This method missed its check: for six elements, differences between mean shifts were 0.32 V off, where 0.25 was allowed and predicting no change gives 0.44. That supports a large change's direction, and not its size. The other quantities are unchecked. No measured shift was compared for Mo. Measured with Sr alone, in other stacks: the most negative of five caps of unknown dose (Kirsch et al., Applied Physics Letters, 2008), whose shifts were 0.25 to 0.6 V in size (Sivasubramani et al., VLSI Symposium 2007).", "limits": "There is no silicon channel, gate metal or fixed charge, and the layer was put at the interface by hand. The potentials have no explicit long-range electrostatics. PET-MAD's energies favour large dipoles more than r²SCAN's do, so it probably exaggerates differences between layers. The slab's free faces can set its gap. The melt's height is fixed by an assumed volume for each oxide, which the added thickness mostly repeats.", "note": "This is one small glass. Its step scatters from glass to glass by 0.6 to 1.2 V, depending on the layer, so only the mean of many is a prediction. A state's shares are as the DFT code divides it among the atoms, and another division would give other shares.", "zero_of_the_shifts": "The blank only adds HfO₂ to HfO₂, which should shift nothing, yet its vacuum step lies 0.26 ± 0.05 V from that of the stack with no layer, for an unknown cause. So the zero of these shifts is unsure by about that much, and those from the blank were mostly more negative than the measured ones.", "threshold_shift_of_all_cells_V": {"mean": -0.851, "standard_error": 0.081, "cells": 127, "mean_from_the_stack_with_no_layer": -0.588}, "r2SCAN": {"vacuum_step_hafnia_less_silica_eV": -0.884, "slab_gap_eV": 2.792, "highest_filled_state_shares": {"Si": 0.0, "O": 0.95, "Hf": 0.04, "Sr": 0.01, "Mo": 0.0}, "lowest_empty_state_shares": {"Si": 0.0, "O": 0.37, "Hf": 0.02, "Sr": 0.01, "Mo": 0.59}, "threshold_shift_V": -0.969, "largest_force_left_eV_per_angstrom": 0.061, "dopants": {"Mo": {"effective_coordination_number": 4.4, "oxygen_bond_angstrom": 1.82, "share_of_its_oxygens_on_Si": 0.2, "share_of_its_oxygens_on_Hf": 0.4}, "Sr": {"effective_coordination_number": 5.69, "oxygen_bond_angstrom": 2.553, "share_of_its_oxygens_on_Si": 0.42, "share_of_its_oxygens_on_Hf": 0.46}}, "Si_O_Si_bridges": 43, "oxygens_on_one_Si": 9, "O_O_bonds": 0}, "structure_from_the_learned_potentials": {"cell_angstrom": [10.5, 10.5, 29.0], "elements": "Si Si Si O O O O O Si O O O O O O O O O Si O Si O O O Si O O O O O Si O Si O O Si Si O Si Si Si O O O Si O O O Si O O Si O Si Si O O O O O O O O Si O O O Si Si O Si Si Hf O O Hf Hf O Hf O O O O O O Hf O Hf O Hf Hf O O Hf Hf O O O O Hf O O Hf O O O O Hf Hf Hf O Hf O O O O O Hf O O O O O Hf O Hf Hf O Hf O O O Hf O Hf O O O O O Hf O O O O Sr O Mo Mo O O O O Sr Sr Sr O Sr O O Sr O O O", "tags": "10100011001001011011010010101011010110001111011001101101000110010101100012212221222112122222121212221112112111221111212111212122111122222121112111111111111111111111", "positions_angstrom": [[4.532, 10.328, 14.169], [5.356, 6.507, 5.722], [5.497, 1.677, 9.08], [4.18, 5.397, 5.561], [1.628, 4.806, 5.489], [1.114, 8.47, 7.656], [4.865, 2.737, 10.104], [5.798, 0.395, 10.069], [8.049, 5.33, 5.934], [6.78, 2.412, 8.386], [7.4, 1.747, 14.948], [6.089, 2.103, 5.87], [2.906, 4.525, 7.785], [1.26, 10.333, 12.544], [0.042, 10.028, 5.857], [7.327, 0.713, 12.217], [2.751, 2.827, 11.824], [6.75, 5.894, 5.128], [2.665, 5.646, 8.959], [3.282, 9.314, 13.906], [1.043, 8.726, 6.064], [5.601, 7.975, 9.573], [2.514, 9.02, 5.504], [9.442, 9.755, 8.19], [1.024, 1.987, 9.147], [4.476, 9.098, 7.408], [5.786, 9.594, 14.823], [7.927, 3.803, 6.442], [9.461, 1.914, 13.314], [8.487, 1.21, 6.639], [4.028, 5.832, 11.76], [1.443, 0.703, 10.031], [0.017, 8.71, 8.814], [3.294, 5.367, 13.05], [3.513, 2.834, 5.848], [1.717, 9.704, 14.001], [8.685, 1.516, 11.947], [0.571, 7.324, 5.403], [4.574, 1.642, 6.221], [4.758, 7.742, 8.242], [5.976, 0.067, 11.664], [6.083, 8.915, 11.874], [4.808, 0.5, 12.678], [8.316, 2.915, 11.192], [0.358, 5.767, 5.842], [10.484, 2.951, 9.875], [0.558, 8.923, 10.36], [5.62, 6.753, 7.304], [9.351, 6.058, 8.368], [2.44, 2.742, 9.17], [8.926, 4.982, 9.512], [4.083, 9.208, 5.827], [1.351, 5.849, 9.774], [9.493, 3.962, 10.653], [9.804, 0.37, 7.061], [9.592, 7.43, 9.142], [4.896, 7.964, 5.102], [0.142, 5.61, 7.463], [4.504, 1.344, 7.826], [3.68, 7.427, 11.332], [10.067, 4.65, 11.993], [0.369, 1.413, 7.766], [4.37, 0.25, 5.403], [3.351, 3.161, 10.444], [9.456, 5.36, 5.107], [9.604, 0.476, 11.115], [3.315, 7.041, 8.408], [0.602, 10.387, 11.101], [5.308, 7.724, 11.126], [8.207, 6.273, 7.254], [3.06, 4.377, 6.162], [7.349, 2.369, 6.85], [4.521, 5.568, 19.466], [9.736, 5.238, 23.841], [6.24, 8.045, 23.897], [7.823, 0.297, 19.762], [0.99, 9.196, 23.466], [9.738, 10.488, 23.842], [7.987, 3.945, 23.47], [9.059, 9.914, 14.566], [0.988, 7.726, 22.075], [0.987, 5.202, 21.883], [2.737, 5.238, 23.837], [8.417, 8.976, 19.502], [5.884, 3.957, 19.924], [2.738, 1.362, 22.367], [10.104, 3.745, 19.334], [7.99, 9.195, 23.47], [6.235, 2.795, 23.898], [6.237, 1.359, 22.372], [0.988, 3.946, 23.465], [7.986, 2.474, 22.084], [4.104, 1.709, 17.876], [2.739, 6.612, 22.367], [7.874, 4.013, 20.002], [4.496, 10.451, 21.884], [6.131, 1.366, 20.371], [2.739, 8.048, 23.892], [4.494, 5.202, 21.885], [4.488, 3.946, 23.467], [3.134, 3.978, 19.733], [2.727, 6.556, 20.269], [1.181, 4.969, 19.773], [7.989, 7.725, 22.081], [10.216, 2.391, 15.673], [6.039, 9.833, 18.928], [7.987, 5.199, 21.887], [9.637, 2.576, 17.705], [9.115, 7.419, 18.655], [2.546, 1.525, 16.494], [4.491, 7.726, 22.079], [9.736, 1.36, 22.37], [10.249, 6.893, 16.974], [1.21, 5.417, 14.893], [8.752, 0.736, 17.016], [5.848, 6.909, 20.28], [7.987, 10.45, 21.887], [4.359, 2.353, 19.708], [6.238, 5.236, 23.844], [1.023, 1.359, 18.006], [8.48, 4.014, 16.778], [7.962, 5.614, 18.959], [0.986, 10.451, 21.883], [7.059, 5.476, 16.986], [9.741, 8.047, 23.893], [2.144, 7.674, 18.265], [4.492, 9.196, 23.468], [0.986, 2.475, 22.076], [1.131, 0.081, 19.623], [4.091, 0.936, 15.265], [2.521, 3.233, 15.762], [10.152, 6.416, 20.142], [6.24, 6.61, 22.371], [4.489, 2.476, 22.078], [9.737, 6.611, 22.369], [6.239, 10.486, 23.846], [2.74, 10.488, 23.836], [9.785, 0.899, 20.219], [2.736, 2.798, 23.891], [1.813, 5.691, 18.07], [4.777, 8.693, 19.832], [2.72, 1.32, 20.311], [9.738, 2.798, 23.894], [1.439, 0.305, 15.138], [5.665, 6.208, 11.701], [1.351, 3.109, 13.606], [2.087, 7.728, 16.235], [0.513, 6.936, 15.365], [8.985, 1.044, 15.176], [2.881, 9.344, 19.435], [7.708, 7.354, 17.077], [5.189, 5.087, 17.608], [9.498, 6.692, 14.372], [7.394, 7.933, 14.643], [3.676, 5.345, 15.643], [6.012, 0.585, 16.774], [0.493, 8.809, 18.74], [0.8, 6.757, 11.857], [3.647, 4.933, 10.316], [4.213, 7.453, 18.349], [8.464, 4.273, 14.168], [6.63, 5.588, 15.07], [7.955, 2.287, 18.876], [0.92, 8.277, 13.988]]}, "structure_after_r2SCAN": {"cell_angstrom": [10.5, 10.5, 29.0], "elements": "Si Si Si O O O O O Si O O O O O O O O O Si O Si O O O Si O O O O O Si O Si O O Si Si O Si Si Si O O O Si O O O Si O O Si O Si Si O O O O O O O O Si O O O Si Si O Si Si Hf O O Hf Hf O Hf O O O O O O Hf O Hf O Hf Hf O O Hf Hf O O O O Hf O O Hf O O O O Hf Hf Hf O Hf O O O O O Hf O O O O O Hf O Hf Hf O Hf O O O Hf O Hf O O O O O Hf O O O O Sr O Mo Mo O O O O Sr Sr Sr O Sr O O Sr O O O", "tags": "10100011001001011011010010101011010110001111011001101101000110010101100012212221222112122222121212221112112111221111212111212122111122222121112111111111111111111111", "positions_angstrom": [[4.231, 10.549, 14.082], [5.356, 6.507, 5.722], [5.474, 1.717, 9.075], [4.18, 5.397, 5.561], [1.628, 4.806, 5.489], [1.114, 8.47, 7.656], [4.861, 2.818, 10.068], [5.686, 0.411, 10.038], [8.049, 5.33, 5.934], [6.78, 2.412, 8.386], [7.138, 1.953, 14.721], [6.089, 2.103, 5.87], [2.906, 4.525, 7.785], [1.101, 10.568, 12.532], [0.042, 10.028, 5.857], [7.188, 0.691, 12.161], [2.774, 2.936, 11.842], [6.75, 5.894, 5.128], [2.623, 5.664, 8.94], [3.045, 9.447, 13.855], [1.043, 8.726, 6.064], [5.57, 7.935, 9.603], [2.514, 9.02, 5.504], [9.442, 9.755, 8.19], [1.006, 2.01, 9.142], [4.476, 9.098, 7.408], [5.493, 9.91, 14.806], [7.927, 3.803, 6.442], [9.294, 1.93, 13.2], [8.487, 1.21, 6.639], [3.722, 5.958, 11.728], [1.386, 0.729, 10.03], [0.017, 8.71, 8.814], [2.781, 5.589, 12.918], [3.513, 2.834, 5.848], [1.466, 9.8, 13.948], [8.54, 1.489, 11.847], [0.571, 7.324, 5.403], [4.574, 1.642, 6.221], [4.758, 7.742, 8.242], [5.795, 0.115, 11.641], [5.844, 8.969, 11.909], [4.594, 0.626, 12.568], [8.182, 2.848, 11.013], [0.358, 5.767, 5.842], [10.462, 2.976, 9.866], [0.527, 8.954, 10.361], [5.62, 6.753, 7.304], [9.351, 6.058, 8.368], [2.427, 2.751, 9.182], [8.856, 4.969, 9.458], [4.083, 9.208, 5.827], [1.301, 5.88, 9.74], [9.364, 3.919, 10.587], [9.804, 0.37, 7.061], [9.59, 7.427, 9.15], [4.896, 7.964, 5.102], [0.142, 5.61, 7.463], [4.504, 1.344, 7.826], [3.475, 7.54, 11.205], [9.866, 4.618, 11.944], [0.369, 1.413, 7.766], [4.37, 0.25, 5.403], [3.344, 3.215, 10.44], [9.456, 5.36, 5.107], [9.47, 0.456, 11.008], [3.315, 7.041, 8.408], [0.494, 10.433, 11.073], [5.114, 7.768, 11.134], [8.207, 6.273, 7.254], [3.06, 4.377, 6.162], [7.349, 2.369, 6.85], [4.022, 5.814, 19.262], [9.208, 5.504, 23.616], [5.711, 8.311, 23.672], [7.302, 0.529, 19.535], [0.461, 9.462, 23.241], [9.21, 10.754, 23.617], [7.459, 4.212, 23.245], [8.734, 10.007, 14.518], [0.46, 7.992, 21.85], [0.458, 5.468, 21.658], [2.208, 5.505, 23.612], [7.884, 9.198, 19.308], [5.358, 4.208, 19.736], [2.21, 1.629, 22.142], [9.57, 3.966, 19.205], [7.462, 9.461, 23.245], [5.707, 3.062, 23.672], [5.709, 1.625, 22.147], [0.459, 4.212, 23.24], [7.457, 2.741, 21.859], [3.638, 1.958, 17.698], [2.21, 6.879, 22.142], [7.356, 4.231, 19.818], [3.968, 10.718, 21.659], [5.61, 1.611, 20.144], [2.211, 8.315, 23.667], [3.965, 5.469, 21.66], [3.96, 4.212, 23.242], [2.614, 4.245, 19.505], [2.191, 6.811, 20.032], [0.653, 5.203, 19.574], [7.46, 7.992, 21.856], [9.879, 2.501, 15.578], [5.531, 10.093, 18.655], [7.459, 5.465, 21.662], [9.184, 2.765, 17.585], [8.58, 7.654, 18.441], [2.11, 1.738, 16.338], [3.962, 7.993, 21.854], [9.207, 1.626, 22.145], [9.668, 7.211, 16.687], [0.641, 5.555, 14.769], [8.316, 0.907, 16.897], [5.331, 7.183, 20.052], [7.459, 10.716, 21.662], [3.841, 2.612, 19.523], [5.709, 5.502, 23.619], [0.577, 1.606, 17.847], [8.094, 4.208, 16.603], [7.463, 5.815, 18.764], [0.458, 10.718, 21.658], [6.6, 5.638, 16.787], [9.213, 8.314, 23.668], [1.607, 7.906, 18.067], [3.963, 9.462, 23.243], [0.457, 2.741, 21.851], [0.626, 0.31, 19.422], [3.679, 1.209, 15.063], [2.101, 3.438, 15.586], [9.626, 6.669, 19.926], [5.711, 6.876, 22.146], [3.96, 2.743, 21.853], [9.209, 6.877, 22.144], [5.71, 10.752, 23.621], [2.211, 10.755, 23.611], [9.265, 1.16, 19.959], [2.208, 3.065, 23.666], [1.191, 5.934, 17.854], [4.274, 8.948, 19.547], [2.2, 1.578, 20.098], [9.21, 3.064, 23.67], [1.106, 0.317, 15.136], [5.37, 6.284, 11.83], [1.092, 3.238, 13.393], [1.618, 7.876, 16.027], [0.018, 7.141, 15.135], [8.662, 1.16, 15.068], [2.372, 9.6, 19.184], [7.156, 7.536, 16.903], [4.711, 5.302, 17.404], [9.094, 6.961, 14.009], [6.97, 8.124, 14.496], [3.09, 5.626, 15.555], [5.639, 1.062, 16.596], [-0.032, 9.052, 18.522], [0.511, 6.772, 11.787], [3.573, 4.983, 10.294], [3.679, 7.664, 18.111], [8.189, 4.402, 14.072], [6.306, 5.731, 14.864], [7.411, 2.526, 18.64], [0.646, 8.403, 13.752]]}, "run_times": ["melt and quench of 2 cells with the learned potential PET-MAD, 64 runs (164 atoms): 2,013 to 4,847 s each on 4 vCPUs (AMD EPYC, Intel Xeon).", "r²SCAN relaxation, 128 runs (164 atoms): 104 to 1,006 s each on 16 vCPUs (AMD EPYC, Intel Xeon).", "HSE06 single point, 4 runs (164 atoms): 482 to 941 s each on 16 vCPUs (AMD EPYC, Intel Xeon)."]}